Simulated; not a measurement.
{"formula": "Ba2CaCu2HgO6", "space_group": "P4/mmm", "property": "band gap and magnetic moments under pressure", "method": {"name": "r²SCAN, from cells of slightly less and more volume with the shape and atoms relaxed, at 0 K", "program": "dft", "known_error": "In our tests of r²SCAN on nine mostly stiff crystals without moments, the gap's dE/d ln V was on average 1.0 eV from the measured one and its dE/dP 7 meV per GPa, though a soft crystal's error per GPa can be many times that, and those tests say nothing of a magnet's slopes."}, "notes": ["The slopes leave out spin–orbit coupling, which can change them.", "The remaining notes are on the crystal's structure and ground state.", "r²SCAN can choose the wrong magnetic order, or give one to a crystal that really has none."], "caution": "Some of these results are doubtful; see the notes after them.", "structure": {"cell": {"a": 3.863, "c": 12.823}, "sites": [["Ba", "2g", 0, 0, 0.2706], ["Ca", "1a", 0, 0, 0], ["Cu", "2h", 0.5, 0.5, 0.1169], ["Hg", "1d", 0.5, 0.5, 0.5], ["O", "2h", 0.5, 0.5, 0.346], ["O", "4i", 0, 0.5, 0.1214]], "relaxed_in": "r²SCAN", "starting_structure": "a calculated one from the Materials Project"}, "values": {"gap_slope_with_pressure_meV_per_GPa": 2.2, "gap_slope_with_log_volume_eV": -0.18, "least_direct_gap_slope_with_log_volume_eV": -1.34, "log_moment_slope_with_log_volume": 0.16, "hydrostatic_bulk_modulus_GPa": 83.9}, "measured": ["Measured on HgBa2CaCu2O6 (Hg-1212, P4/mmm): bulk modulus 84 GPa (optimally doped)."], "ground_state": {"method": "r²SCAN", "program": "dft", "energy_above_hull_meV_per_atom": 0, "band_gap_eV": 0.29, "band_gap_with_spin_orbit_eV": 0.28, "magnetic_order": "antiferromagnetic"}, "notes_on_the_results": {"notes": ["With 1% less and more volume (steps of 0.01 in ln V), and the shape and atoms relaxed, in the same magnetic order, the pressure changes by +0.85 and −0.83 GPa, which is a bulk modulus of 83.9 GPa. Each 1% of volume changes a by 0.23% and c by 0.53%.", "The r²SCAN gap changes by +2 meV when squeezed and by −2 meV when stretched, so dE/d ln V is −0.18 eV and dE/dP is 2.2 meV per GPa.", "The least direct gap changes by +13 meV when squeezed and by −13 meV when stretched, so its dE/d ln V is −1.34 eV and its dE/dP is 16.0 meV per GPa.", "The integral of the spin density's size, which is 0.11 μB per atom, changes by −0.17% when squeezed and by +0.16% when stretched, so d ln m/d ln V is 0.16.", "A slope of under 1 eV in the volume is within the method's error, so even its sign is unsure.", "The remaining notes are on the crystal's structure and ground state.", "Without a U, the gap in r²SCAN of a compound with moments on an open d shell can be several times too narrow."]}, "run_times": {"this_property": ["r²SCAN relaxation in a fixed cell, 7 runs (24 atoms, 100 k-points, spin-polarised): from 18 s (1 step) to 29 s (3 steps) on 16 vCPUs (AMD EPYC), summing to 2.8 min.", "r²SCAN single point with band energies, 3 runs (24 atoms, 100 k-points, bands at 60 k-points, spin-polarised): 32 to 42 s each on 16 vCPUs (AMD EPYC), summing to 1.8 min.", "Together these used 73 vCPU-minutes."]}}